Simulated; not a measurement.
{"formula": "TiS3", "space_group": "Cmcm", "property": "large polarons", "method": {"name": "r²SCAN+rVV10, by Fröhlich's model and Feynman's solution of it, from the band masses, the Born charges and the vibrations at Γ, with the response to a field in r²SCAN", "program": "dft", "known_error": "In our tests on six simple semiconductors and halides, the electrons' coupling lay within 20% of the value that follows from measurements in five (listed by Devreese, arXiv:cond-mat/0004497) and was half of it in CuCl (whose measured phonon we took from memory), and holes, edges of d or f bands and compounds of Pb, Bi or Po weren't tested."}, "notes": ["Masses are in electron masses, at the polar phonons' energy from each band edge, and α is the Fröhlich coupling. The model leaves out short-range forces, which can trap a carrier whatever its α.", "Here k is in the reciprocal vectors of the cell that is given."], "caution": "Some of these results are doubtful; see the notes after them.", "structure": {"cell": {"a": 4.993, "b": 17.749, "c": 3.404}, "sites": [["Ti", "4c", 0, 0.175, 0.25], ["S", "4c", 0, 0.7253, 0.25], ["S", "8g", 0.204, 0.9095, 0.25]], "relaxed_in": "r²SCAN+rVV10", "starting_structure": "a calculated one from the Alexandria database"}, "values": {"electron_frohlich_coupling": 0.435, "electron_polaron_binding_meV": 18, "electron_polaron_mass_m_e": 0.94, "hole_frohlich_coupling": 0.401, "hole_polaron_binding_meV": 16, "hole_polaron_mass_m_e": 0.75, "mean_longitudinal_polar_phonon_meV": 41}, "ground_state": {"method": "r²SCAN+rVV10", "program": "dft", "energy_above_hull_meV_per_atom": 5, "magnetic_order": "none"}, "notes_on_the_results": {"notes": ["ε∞ is 9.56 and ε₀ is 13.3, and 1/ε∞ − 1/ε₀, as a mean over directions, is 0.0253. The longitudinal polar modes that screen most lie between 35 and 44 meV.", "Electrons, at the zone-boundary point k = (0, 1, 0): the conductivity mass is 0.85, and α uses ⟨√m⟩² = 1.0. Summed over the polar modes, α is 0.43, and with a mean phonon of 40 meV the length √(ħ/2mω) is 9.7 Å. The polaron is bound by 17.7 meV, and its mass is 0.94. With the band's anisotropy, the coupling is taken to add to the polaron's mass as α = 0.59 would in a round band. By direction and band, the masses run from about 0.42 to 2.3 or more, so one mass stands for them only roughly.", "Holes, at the zone-boundary point k = (0, 1, 0): the conductivity mass is 0.69, and α uses ⟨√m⟩² = 0.77. Summed over the polar modes, α is 0.40, and with a mean phonon of 41 meV the length √(ħ/2mω) is 11.0 Å. The polaron is bound by 16.5 meV, and its mass is 0.75. With the band's anisotropy, the coupling is taken to add to the polaron's mass as α = 0.46 would in a round band. By direction and band, the masses run from about 0.41 to 2.2 or more, so one mass stands for them only roughly.", "With so narrow a calculated gap, ε∞ and a light band's mass can be far off, and the polarons' values with them.", "The remaining notes are on the crystal's structure and ground state.", "The crystal lies 5 meV per atom above another structure of this formula, a measured one (COD 1520546) in space group P2_1/m.", "In r²SCAN+rVV10, a gap as narrow as this crystal's is often half the real one, or less."]}, "run_times": {"this_property": ["r²SCAN+rVV10 finite-difference Γ-point phonons with their ground state (8 atoms, 288 k-points): 40 s on 16 vCPUs (AMD EPYC).", "r²SCAN DFPT permittivity and Born charges with their ground state (8 atoms, 288 k-points, further k-points of its own for the field's response): 39 s on 16 vCPUs (AMD EPYC).", "r²SCAN+rVV10 single point with band energies, 2 runs (8 atoms, 160 k-points): 7 s (bands at 7 k-points) and 12 s (bands at 56 k-points) on 4 vCPUs (AMD EPYC).", "Together these used 22 vCPU-minutes."]}}